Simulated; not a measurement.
{"formula": "Ca2Rh4InSn3", "space_group": "P-4m2", "property": "optical response and colour of a metal", "method": {"name": "r²SCAN", "program": "dft", "known_error": "In our tests on 21 metals, its reflectance near 633 nm missed the measured one by 4 percentage points in the median, but by 19 to 28 in copper, TiN and AuAl₂, and in an earlier test by 38 in VN."}, "notes": ["The spectrum is that of independent particles, without local fields or spin–orbit coupling. The free electrons' damping isn't calculated, but taken as 0.1 eV. The transitions between bands are smeared by 0.1 eV, and their lifetimes, which would smooth peaks and dips, are left out.", "A reflectance is a flat surface's at normal incidence, and the colour is that of its mirror reflection in daylight. They and ε are means over polarisations. The film is free-standing and has that mean ε, and the sunlight is AM1.5G. The sphere is far smaller than the wavelength, and a value for a range is a mean over photon energy.", "The lowest plasmon is taken as the first energy at which ε₁ rises through zero with an ε₂ under 2, or under 5 if that zero is sharp. The strongest peak of energy loss can lie far higher. Over 8 eV ε₁ often grazes zero, so the plasmon can be many eV wide, and another zero could have counted. Its energy hasn't been tested against measurement."], "values": {"unscreened_plasma_energy_of_free_electrons_eV": 3.89, "least_unscreened_plasma_energy_over_polarisations_eV": 3.45, "polarisation_of_plasmon_and_onset": "across c", "lowest_plasmon_eV": 12.26, "interband_onset_eV": null, "reflectance_percent": {"450 nm": 49, "550 nm": 57, "633 nm": 62, "650 nm": 63}, "permittivity_at_633_nm": {"ε1": -7.7, "ε2": 14}, "interband_ε2": {"0.5 eV": 90, "0.75 eV": 54, "1 eV": 34, "1.25 eV": 26, "1.5 eV": 21, "2 eV": 13, "3 eV": 7.6, "5 eV": 5.1}, "plasmonic_quality_−ε1/ε2_at_633_nm": 0.56, "colour_CIELAB": {"L*": 80, "a*": 1, "b*": 7, "C*": 7}, "sunlight_absorbed_by_an_opaque_piece_percent": 37, "daylight_through_a_10_nm_film_percent": 35, "width_of_hyperbolic_range_eV": 0.0, "absorption_of_a_small_sphere_in_water_um2_per_um3": {"400 to 700 nm": 26, "700 to 1350 nm": 5.2}, "mean_interband_ε2_from_800_to_2500_nm": 41}, "structure": {"cell": {"a": 4.426, "c": 10.863}, "sites": [["Ca", "2g", 0, 0.5, 0.2429], ["Rh", "1a", 0, 0, 0], ["Rh", "1b", 0.5, 0.5, 0], ["Rh", "2g", 0, 0.5, 0.6361], ["In", "1c", 0.5, 0.5, 0.5], ["Sn", "1d", 0, 0, 0.5], ["Sn", "2g", 0, 0.5, 0.8732]], "relaxed_in": "r²SCAN", "starting_structure": "a calculated one from the Alexandria database"}, "ground_state": {"method": "r²SCAN", "program": "dft", "energy_above_hull_meV_per_atom": 10, "magnetic_order": "none"}, "notes_on_the_results": {"notes": ["The free electrons' plasma energy is 3.89 eV (4.1 across c and 3.4 along c). The plasmon is given for light polarised across c, where the crystal conducts best. That polarisation's ε₁ first rises through zero at 3.92 eV, but with an ε₂ of 5.2 that is too damped to count as a plasmon. The lowest zero that is sharp, or has little loss, is the plasmon at 12.26 eV.", "For light polarised across c, the ε₂ of the transitions between bands is already over 1 at 0.3 eV, the lowest energy that is looked at, so no onset is given. A clear window, in which it stays under 1 just above the plasmon, is looked for only where the plasmon lies under 5 eV.", "At 633 nm, depending on the polarisation, it reflects 61% across c and 63% along c, a contrast of 2 points.", "The absorption of a small sphere of it in water has no strong, clear peak between 0.5 and 5 eV, but rises to 65 μm² per μm³ by 5 eV. The sphere's plasmon needs ε₁ near −3.5 and a small ε₂.", "From 4.60 eV to 5.83 eV, ε₁ is negative for one polarisation and positive for another, and that is the widest of several such stretches. But to count as hyperbolic it has to be larger in size than ε₂ in both, and no such range is 0.05 eV wide. Within that stretch it comes nearest at 5.04 eV, where ε is 1.4 + 4.8i across c and −1.6 + 5.4i along c."]}, "run_times": {"this_property": ["r²SCAN single point with independent-particle optics (10 atoms, 294 k-points, 147-point k-mesh for the optics, 167 bands, k·p interpolation between the k-points): 1.9 min on 4 vCPUs (AMD EPYC)."]}}